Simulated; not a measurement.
{"formula": "Gd2Ru2O7", "space_group": "Fd-3m", "property": "band gap", "method": {"name": "HSE06, without phonons or spin–orbit coupling", "program": "dft", "known_error": "In our one test on a magnet of a 4d or 5d metal HSE06's gap was about 2 eV wider than the measured one, and in 44 magnetic insulators of 3d metals it missed by 0.7 eV on average."}, "notes": ["Whether the gap is direct is judged in the zone of the magnetic cell, which is twice as large as the crystal's primitive cell and folds its bands.", "HSE06 with spin–orbit coupling isn't set up here for magnets.", "The remaining notes are on the crystal's structure and ground state.", "r²SCAN can choose the wrong magnetic order, or give one to a crystal that really has none."], "caution": "Some of these results are doubtful; see the notes after them.", "values": {"band_gap_eV": 1.56, "gap_type": "indirect", "least_direct_gap_eV": 1.78, "band_gap_with_spin_orbit_eV": null}, "structure": {"origin_choice": 2, "cell": {"a": 10.233}, "sites": [["Gd", "16c", 0, 0, 0], ["Ru", "16d", 0.5, 0.5, 0.5], ["O", "8a", 0.125, 0.125, 0.125], ["O", "48f", 0.416, 0.125, 0.125]], "relaxed_in": "r²SCAN", "starting_structure": "a calculated one from the Materials Project"}, "ground_state": {"method": "r²SCAN", "program": "dft", "energy_above_hull_meV_per_atom": 0, "band_gap_eV": 0.13, "magnetic_order": "antiferromagnetic", "kind_of_order_is_decided_in_this_method": false}, "notes_on_the_results": {"notes": ["HSE06 can hold up moments and open a false gap in a compound of a 4d or 5d metal that is really a metal, as many ruthenates and molybdates are.", "The remaining notes are on the crystal's structure and ground state.", "The magnetic order is undecided, since the states that were compared may fill their orbitals differently.", "In its magnetic order, a distortion shifts atoms by up to 0.02 Å, which is averaged out in the structure that is given.", "The ground state leaves out spin–orbit coupling, which is strong on Ru, and can change or remove the moments, and with them the order and any gap."]}, "run_times": {"this_property": ["HSE06 single point with band energies (44 atoms, 18 k-points, bands at 1 k-point, spin-polarised): 9.3 min on 32 vCPUs (AMD EPYC)."]}}